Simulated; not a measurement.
{"formula": "Ag2TeS", "space_group": "C2", "property": "relaxed structure and formation energy", "method": {"name": "r²SCAN", "program": "dft", "known_error": "On compounds other than oxides and halides in our tests, it missed measured formation enthalpies by 0.06 eV per atom and volumes by 1.6% on average. Its competing phases and elements may have used any of our builds. Put on one zero, their energies agreed within 0.13 meV per atom in nine of ten, but about one magnetic run in fifty ended in another state."}, "notes": ["A learned potential took the relaxation's first steps, and DFT finished it. No distortion of lower symmetry was looked for, except any that an order of spins or orbitals brings, so the crystal may be unstable against one.", "The values with spin–orbit coupling rest on a further run, with no atom moved. All the others leave it out.", "The hull is built from a list of measured and predicted phases of these elements, in the same method. Most of those were relaxed by a learned potential and then loosely by DFT, which in a few left the potential's cell as it was.", "In our tests the cohesive energies of 22 transition metals missed by 0.4 eV per atom on average, and a compound carries its elements' errors in proportion.", "The states at the Fermi level are averaged over about 0.1 eV.", "The formation energy is relative to fcc Ag, trigonal Te and orthorhombic S₈."], "values": {"formation_energy_eV_per_atom": -0.038, "energy_above_hull_meV_per_atom": 58, "cohesive_energy_eV_per_atom": 2.78, "band_gap_eV": 0.0, "states_at_fermi_level_per_eV_per_atom": 0.34, "unenhanced_sommerfeld_coefficient_mJ_per_K2_per_mol_of_atoms": 0.8, "density_g_per_cm3": 6.68, "volume_Å3_per_atom": 23.32, "magnetic_order": "none", "formation_energy_with_spin_orbit_eV_per_atom": -0.038, "band_gap_with_spin_orbit_eV": 0.0, "states_at_fermi_level_with_spin_orbit_per_eV_per_atom": 0.34, "dimensions_of_bonding": 3, "is_polar": true, "nearest_neighbours_Å": {"Ag–S": 2.46, "Ag–Te": 2.72}, "neighbours": {"Ag": "2 S at 2.46 and 2.57 Å and 3 Te (1 at 2.72, 1 at 2.83 and 1 at 3.43 Å) [distorted AgS₂Te₃ square pyramid; 1 more S at 3.46 Å]", "Te": "6 Ag (2 at 2.72, 2 at 2.83 and 2 at 3.43 Å)", "S": "4 Ag (2 at 2.46 and 2 at 2.57 Å)"}, "shortest_distances_of_other_pairs_Å": {"Ag–Ag": 3.74}, "lowest_mixture_of_other_formulas": [{"formula": "Ag2Te", "space_group": "P2_1/c", "share_of_atoms": 0.5, "formation_energy_eV_per_atom": -0.103, "structure_is_from": "our own calculations"}, {"formula": "Ag2TeS3", "space_group": "Cc", "share_of_atoms": 0.5, "formation_energy_eV_per_atom": -0.09, "structure_is_from": "the Materials Project"}], "energy_above_that_mixture_meV_per_atom": 58}, "structure": {"cell": {"a": 6.482, "b": 4.498, "c": 6.68, "beta": 106.65}, "sites": [["Ag", "4c", 0.2472, 0, 0.2754], ["Te", "2a", 0, 0.3921, 0], ["S", "2b", 0, 0.1455, 0.5]], "relaxed_in": "r²SCAN", "before_relaxation": {"source": "a calculated one from the Alexandria database", "space_group": "C2", "cell": {"a": 6.467, "b": 4.747, "c": 6.649, "beta": 106.23}, "sites": [["Ag", "4c", 0.2447, 0, 0.2752], ["Te", "2a", 0, 0.3766, 0], ["S", "2b", 0, 0.1649, 0.5]]}}, "notes_on_the_results": {"notes": ["Through its 3 Te and 2 S, Ag shares edges with 5 Ag, and corners with 11 Ag (Ag–S/Te–Ag 77 to 168°).", "Another structure of this formula, one from Alexandria in space group Cmc2_1, lies 1 meV per atom above the crystal, which counts as a tie, and its volume is about 7% larger.", "No lower state came from starting with parallel spins."]}, "run_times": {"relaxation_and_ground_state": ["The learned potential PET-MAD, first guess at the structure, which DFT may not use (4 atoms): 12 s on 4 vCPUs (AMD EPYC).", "r²SCAN single point, 4 runs (4 atoms): from 10 s (96 k-points, spin-polarised) to 37 s (405 k-points, spin-polarised, light settings) on 4 vCPUs, summing to 81 s.", "r²SCAN relaxation, 2 runs (4 atoms): 17 s (405 k-points, 7 steps) and 21 s (2,312 k-points, 5 steps) on 16 vCPUs.", "r²SCAN single point with band energies (4 atoms, 500 k-points, bands at 649 k-points): 14 s on 16 vCPUs (Intel Xeon).", "r²SCAN single point with density of states (4 atoms, 1,575 k-points): 18 s on 16 vCPUs (Intel Xeon).", "r²SCAN+SOC single point with density of states (4 atoms, 1,575 k-points): 23 s on 16 vCPUs (AMD EPYC).", "Together these used 31 vCPU-minutes."]}}